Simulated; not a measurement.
{"formula": "Cs2LiAmAt6", "space_group": "Fm-3m", "property": "relaxed structure and formation energy", "method": {"name": "r²SCAN+rVV10", "program": "dft", "known_error": "On compounds of Pa to Cm in our tests, with or without rVV10, it missed over 50 measured formation enthalpies by 0.07 to 0.08 eV per atom and 147 volumes by 2.2% on average. Its competing phases and elements may have used any of our builds. Put on one zero, their energies agreed within 0.13 meV per atom in nine of ten, but about one magnetic run in fifty ended in another state."}, "notes": ["DFT took every step of the relaxation. No distortion of lower symmetry was looked for, except any that an order of spins or orbitals brings, so the crystal may be unstable against one.", "The values with spin–orbit coupling rest on a further run, with no atom moved and the spins started along c. All the others leave it out. With Pa to Cm we haven't tested the coupling's effect on the formation energy against measurement, and it can differ much between functionals and between programs.", "The hull is built from a list of measured and predicted phases of these elements, in the same method. Most of those were relaxed by a learned potential and then loosely by DFT, which in a few left the potential's cell as it was.", "The density takes Am's mass number as 243.", "Our list of phases has no other structure of this formula, so none was compared.", "Nearly all the compounds of Am and At from which the hull is built are copies of like elements' compounds, so a missing competing phase is likelier than usual.", "Spin–orbit coupling, left out unless a result names it, is strong in At. In our r²SCAN tests it raised four astatides' formation energies by 0.2 eV per At atom, lowered KAtF₄'s by as much, and narrowed the astatides' gaps by up to 0.9 eV.", "A partly filled 5f shell has several states in r²SCAN, and a calculation can end in one that is up to 0.1 eV per atom above the lowest, with another gap and another ranking of the magnetic orders. In our tests, r²SCAN's volumes for metals with moments on americium ran from 4 to 15% too large. In our tests against measurement, r²SCAN bound trivalent americium too weakly, by about 0.8 eV for each Am atom, and tetravalent by 0.4. So it can make americium divalent where it really isn't.", "The moments on americium are the spins alone, without the orbital moment. In trivalent americium, the usual kind, the orbital moment cancels the spin, so americium may really have no moment.", "Its gap is called direct or indirect in the zone of the magnetic cell, which is 4 times as large as the crystal's primitive cell and folds its bands.", "r²SCAN+rVV10 can choose the wrong magnetic order, or give one to a crystal that really has none."], "caution": "Some of these results are doubtful; see the notes after them.", "values": {"formation_energy_eV_per_atom": -1.307, "energy_above_hull_meV_per_atom": 19, "band_gap_eV": 0.05, "gap_is_direct": false, "least_direct_gap_eV": 0.1, "density_g_per_cm3": 6.38, "volume_Å3_per_atom": 46.25, "magnetic_order": "antiferromagnetic", "kind_of_order_is_decided_in_this_method": false, "net_moment_μB_per_formula_unit": 0.0, "formation_energy_with_spin_orbit_eV_per_atom": -1.209, "band_gap_with_spin_orbit_eV": 0.0, "dimensions_of_bonding": 3, "is_polar": false, "nearest_neighbours_Å": {"Li–At": 2.99, "Am–At": 3.15, "Cs–At": 4.34}, "neighbours": {"Cs": "12 At at 4.34 Å [CsAt₁₂ cuboctahedron]", "Li": "6 At at 2.99 Å [LiAt₆ octahedron]", "Am": "6 At at 3.15 Å [AmAt₆ octahedron]", "At": "1 Li at 2.99 Å, 1 Am at 3.15 Å and 4 Cs at 4.34 Å"}, "lowest_mixture_of_other_formulas": [{"formula": "Cs2AmAt5", "space_group": "Pnma", "share_of_atoms": 0.8, "formation_energy_eV_per_atom": -1.371, "structure_is_by_analogy": true}, {"formula": "LiAt", "space_group": "P6_3/mmc", "share_of_atoms": 0.2, "formation_energy_eV_per_atom": -1.147, "structure_is_by_analogy": true}], "energy_above_that_mixture_meV_per_atom": 19}, "structure": {"cell": {"a": 12.276}, "sites": [["Cs", "8c", 0.25, 0.25, 0.25], ["Li", "4a", 0, 0, 0], ["Am", "4b", 0.5, 0.5, 0.5], ["At", "24e", 0.2432, 0, 0]], "relaxed_in": "r²SCAN+rVV10", "before_relaxation": {"source": "a guess, made by putting other elements into another crystal's structure, with its cell estimated from like compounds, by learned potentials and a fit to DFT's volumes", "left_out_as_compressed": true, "compared_with": "the relaxed cell, which is over 3% larger"}}, "notes_on_the_results": {"notes": ["Its opposed spins lie so far apart that its lead over parallel ones probably comes from another filling of the orbitals, and not from their coupling, so the kind of order isn't decided.", "The formation energy is relative to bcc Cs, bcc Li, double hcp Am (antiferromagnetic in r²SCAN+rVV10, unlike the real metal) and solid At₂ (a calculated form, as the solid has never been made).", "The relaxed crystal is itself among the listed phases, one built by analogy with a form of Cs₂LiCeI₆.", "Astatine and americium have no stable isotopes, so this crystal is radioactive.", "Relaxing the crystal in its magnetic order failed or led to another order, so its structure is not its own minimum.", "With spin–orbit coupling it has no gap, as the valence and conduction bands overlap by at least 0.08 eV.", "In r²SCAN+rVV10, a gap as narrow as this crystal's is often half the real one, or less."]}, "run_times": {"relaxation_and_ground_state": ["r²SCAN+rVV10 single point, 2 runs (10 atoms, spin-polarised): 78 s (4×4×4 k-mesh, light settings) and 79 s (3×3×3 k-mesh) on 4 vCPUs (Intel Xeon).", "r²SCAN+rVV10 single point, 3 runs (spin-polarised, light settings): from 45 s (20 atoms, 32 k-points) to 4.1 min (40 atoms, 16 k-points) on 16 vCPUs (Intel Xeon), summing to 5.8 min.", "r²SCAN+rVV10 single point (40 atoms, 64 k-points, spin-polarised): 18 min on 32 vCPUs (Intel Xeon).", "r²SCAN+rVV10 relaxation, 7 runs (spin-polarised): from 68 s (10 atoms, 6×6×6 k-mesh, 2 steps) to 29 min (20 atoms, 49 k-points, 20 steps) on 16 vCPUs (Intel Xeon), summing to 60 min.", "r²SCAN+rVV10 relaxation, unfinished (40 atoms, 24 k-points, spin-polarised): 5.0 h on 16 vCPUs (Intel Xeon).", "r²SCAN+rVV10 single point with band energies, 2 runs (40 atoms, 64 k-points, spin-polarised): 26 min (bands at 42 k-points) and 27 min (bands at 33 k-points) on 32 vCPUs (Intel Xeon).", "r²SCAN+rVV10 single point with band energies (40 atoms, 16 k-points, bands at 10 k-points, spin-polarised): 16 min on 16 vCPUs (Intel Xeon).", "r²SCAN+rVV10+SOC single point with band energies (40 atoms, 16 k-points, bands at 10 k-points): 60 min on 32 vCPUs (AMD EPYC).", "Together these used 172 vCPU-hours."]}}